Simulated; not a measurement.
{"formula": "CsRbK2OBr2", "space_group": "I4mm", "property": "spin–orbit splittings at the band edges", "method": {"name": "r²SCAN with spin–orbit coupling", "program": "dft", "known_error": "In our tests on 11 semiconductors with no atom heavier than tellurium, r²SCAN's split-off energies were typically 5% under the measured ones (in Carrier and Wei, arXiv:cond-mat/0403409), while its gaps are usually too narrow, and its spin splittings have had only one test against measurement (Sakano et al., arXiv:1205.3005)."}, "notes": ["The bands, and so the gap, were made self-consistent with spin–orbit coupling, with no atom moved.", "The remaining notes are on the crystal's structure and ground state.", "The gap in r²SCAN+rVV10 is typically 20 to 30% too narrow, by our tests."], "structure": {"cell": {"a": 5.19, "c": 17.377}, "sites": [["Cs", "2a", 0, 0, 0], ["Rb", "2a", 0, 0, 0.3116], ["K", "4b", 0, 0.5, 0.1569], ["O", "2a", 0, 0, 0.1582], ["Br", "2a", 0, 0, 0.5208], ["Br", "2a", 0, 0, 0.7882]], "relaxed_in": "r²SCAN+rVV10", "starting_structure": "a calculated one from the Open Quantum Materials Database"}, "values": {"r²SCAN_gap_without_the_coupling_eV": 1.53, "r²SCAN_gap_with_the_coupling_eV": 1.52, "valence_top_at": "Γ", "conduction_bottom_at": "Γ", "valence_spin_splitting_meV": 0, "valence_spin_splitting_coefficient_α_eV_Å": "under 0.05", "conduction_spin_splitting_meV": 0, "conduction_spin_splitting_coefficient_α_eV_Å": "under 0.05"}, "ground_state": {"method": "r²SCAN+rVV10", "program": "dft", "energy_above_hull_meV_per_atom": 4, "magnetic_order": "none"}, "notes_on_the_results": {"notes": ["Without the coupling, the valence edge at Γ has three levels within 227 meV. With it, the second pair of levels there lies 17 meV lower than the first, and the third 235 meV lower. The closest fit to one threefold level has a split-off energy of 26 meV. That doesn't count as a value, since unrelated levels can fit so small an energy by chance.", "Without the coupling, the conduction edge isn't a threefold level that lies clear of the other bands, so it gets no split-off energy.", "Spins at the valence edge: the band's two branches lie within 1 meV of each other. Near Γ they have no splitting that is linear in k, or one with a coefficient under 0.05 eV Å.", "Spins at the conduction edge: the band's two branches lie within 1 meV of each other. Near Γ they have no splitting that is linear in k, or one with a coefficient under 0.05 eV Å. The fit gives about 0.011, which is too small to be resolved here."]}, "run_times": {"this_property": ["r²SCAN single point, 2 runs (7 atoms): 8 s (36 k-points) and 16 s (147 k-points) on 4 vCPUs (Intel Xeon).", "r²SCAN single point with band energies, 2 runs (7 atoms, 36 k-points): 11 s (bands at 4 k-points) and 16 s (bands at 49 k-points) on 4 vCPUs (Intel Xeon).", "r²SCAN+SOC single point with band energies (7 atoms, 36 k-points, with a search for the band edges over many further k-points): 32 s on 16 vCPUs (Intel Xeon).", "Together these used 12 vCPU-minutes."]}}